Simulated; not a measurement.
{"formula": "LuCrB4", "space_group": "Pbam", "property": "magnetic ground state among collinear orders", "method": {"name": "r²SCAN", "program": "dft", "known_error": "On metals of V to Ni other than oxides and halides in our tests, it told rightly whether a magnet has a net moment or is an antiferromagnet in 82 of 96, made strong magnets' net moments 14% too large on average, and gave moments to 13 of 22 that have no magnetic order. Its competing phases and elements may have used one too. Put on one zero, their energies agreed within 0.13 meV per atom in nine of ten, but about one magnetic run in fifty ended in another state."}, "notes": ["The moments are spins alone, and a site's is that within a sphere whose radius is about 0.4 of its atom's shortest bond.", "r²SCAN can give a metal moments that are too large, or that the real one lacks, and can choose the wrong order."], "caution": "Some of these results are doubtful; see the notes after them.", "structure": {"cell": {"a": 5.874, "b": 11.35, "c": 3.386}, "sites": [["Lu", "4g", 0.1249, 0.1511, 0], ["Cr", "4g", 0.1273, 0.417, 0], ["B", "4h", 0.0242, 0.6926, 0.5], ["B", "4h", 0.1143, 0.5474, 0.5], ["B", "4h", 0.1355, 0.968, 0.5], ["B", "4h", 0.2149, 0.8147, 0.5]], "relaxed_in": "r²SCAN", "starting_structure": "a calculated one from the Materials Project"}, "values": {"magnetic_order": "antiferromagnetic", "kind_of_order_is_decided_in_this_method": true, "net_moment_μB_per_formula_unit": 0.0, "site_moments_μB": {"Cr": [1.52, -1.52]}, "list_of_orders": [{"order": "the ground state's order (spins opposed in all of the Cr–Cr pairs at 2.38 Å, none at 3.36 Å, all at 4.76 Å and all at 4.81 Å)", "energy_meV_per_magnetic_atom": -187}, {"order": "spins opposed in all of the Cr–Cr pairs at 2.38 Å, none at 3.36 Å, all at 4.76 Å and none at 4.81 Å", "energy_meV_per_magnetic_atom": -140}, {"order": "spins opposed in all of the Cr–Cr pairs at 2.38 Å, none at 3.36 Å, none at 4.76 Å and half at 4.81 Å", "energy_meV_per_magnetic_atom": -136}, {"order": "spins opposed in half of the Cr–Cr pairs at 2.38 Å, none at 3.36 Å, half at 4.76 Å and half at 4.81 Å (0.5 to 1.4 μB on Cr)", "energy_meV_per_magnetic_atom": -85}, {"order": "parallel spins (0.7 μB on Cr)", "energy_meV_per_magnetic_atom": 0}]}, "ground_state": {"method": "r²SCAN", "program": "dft", "energy_above_hull_meV_per_atom": 0}, "notes_on_the_results": {"notes": ["By their coarse meshes of k-points, the list's energies can be several meV off.", "Spins are opposed in all of the Cr–Cr pairs at 2.41 Å and in none at 3.39 Å. The spins form alternating (010) layers, 1.9 to 3.8 Å apart.", "This is the lowest state found from 20 collinear starts. The list's distances and energies, per Cr, are from rougher runs with fewer k-points, on the structure relaxed from parallel spins. With the two compared states relaxed and with the full k-points, this state lies 193 meV per Cr below parallel spins. The list leaves out further states, from −34 up."]}}